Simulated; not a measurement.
{"formula": "BaAg2CuF8", "space_group": "I-4", "property": "relaxed structure and formation energy", "method": {"name": "r²SCAN", "program": "dft", "known_error": "On oxides and halides in our tests, it missed measured formation enthalpies by 0.07 eV per atom and volumes by 1% on average. Its competing phases and elements may have used any of our builds. Put on one zero, their energies agreed within 0.13 meV per atom in nine of ten, but about one magnetic run in fifty ended in another state."}, "notes": ["A learned potential took the relaxation's first steps, and DFT finished it. No distortion of lower symmetry was looked for, except any that an order of spins or orbitals brings, so the crystal may be unstable against one.", "The hull is built from a list of measured and predicted phases of these elements, in the same method. Most of those were relaxed by a learned potential and then loosely by DFT, which in a few left the potential's cell as it was.", "In our tests the cohesive energies of 22 transition metals missed by 0.4 eV per atom on average, and a compound carries its elements' errors in proportion.", "The states at the Fermi level are averaged over about 0.1 eV.", "A label such as Ag1 counts that element's sites, in the structure's order.", "The formation energy is relative to fcc Ag, bcc Ba, fcc Cu and F₂ molecules.", "Our list of phases has no other structure of this formula, so none was compared.", "Without a U, r²SCAN can turn an insulating oxide or halide with moments into a metal.", "r²SCAN can give a metal moments that are too large, or that the real one lacks, and can choose the wrong order."], "caution": "Some of these results are doubtful; see the notes after them.", "values": {"formation_energy_eV_per_atom": -2.096, "energy_above_hull_meV_per_atom": 93, "cohesive_energy_eV_per_atom": 3.65, "band_gap_eV": 0.0, "states_at_fermi_level_per_eV_per_atom": 0.14, "unenhanced_sommerfeld_coefficient_mJ_per_K2_per_mol_of_atoms": 0.32, "density_g_per_cm3": 5.64, "volume_Å3_per_atom": 13.94, "magnetic_order": "ferromagnetic", "kind_of_order_is_decided_in_this_method": false, "net_moment_μB_per_formula_unit": 0.93, "dimensions_of_bonding": 3, "is_polar": false, "nearest_neighbours_Å": {"Cu–F": 1.9, "Ag–F": 1.94, "Ba–F": 2.67}, "neighbours": {"Ag1": "4 F at 1.94 Å [AgF₄ square]", "Ag2": "8 F (4 at 2.51 and 4 at 2.55 Å)", "Ba": "8 F (4 at 2.67 and 4 at 2.78 Å) [4 more F at 3.59 Å]", "Cu": "8 F (4 at 1.90 and 4 at 2.71 Å) [CuF₄ square]", "F1": "2 Ag at 1.94 and 2.55 Å, 1 Cu at 2.71 Å and 1 Ba at 2.78 Å", "F2": "1 Cu at 1.90 Å, 1 Ag at 2.51 Å and 1 Ba at 2.67 Å"}, "shortest_distances_of_other_pairs_Å": {"Ag–Ag": 3.8, "Ag–Ba": 3.8, "Ag–Cu": 3.8, "Ba–Cu": 3.8}, "lowest_mixture_of_other_formulas": [{"formula": "Ba3Cu2F12", "space_group": "Pnnm", "share_of_atoms": 0.472, "formation_energy_eV_per_atom": -3.083, "structure_is_by_analogy": true}, {"formula": "Ag3CuF6", "space_group": "P2_1/c", "share_of_atoms": 0.278, "formation_energy_eV_per_atom": -1.444, "structure_is_from": "OQMD"}, {"formula": "AgF2", "space_group": "Pbca", "share_of_atoms": 0.25, "formation_energy_eV_per_atom": -1.328, "structure_is_from": "the Materials Project"}], "energy_above_that_mixture_meV_per_atom": 93}, "structure": {"cell": {"a": 5.967, "c": 9.399}, "sites": [["Ag", "2a", 0, 0, 0], ["Ag", "2c", 0, 0.5, 0.25], ["Ba", "2b", 0, 0, 0.5], ["Cu", "2d", 0, 0.5, 0.75], ["F", "8g", 0.0723, 0.3162, 0.0092], ["F", "8g", 0.1389, 0.2141, 0.733]], "relaxed_in": "r²SCAN", "before_relaxation": {"source": "a calculated one from the Alexandria database", "space_group": "I-4", "cell": {"a": 6.064, "c": 9.734}, "sites": [["Ag", "2a", 0, 0, 0], ["Ag", "2c", 0, 0.5, 0.25], ["Ba", "2b", 0, 0, 0.5], ["Cu", "2d", 0, 0.5, 0.75], ["F", "8g", 0.0898, 0.3199, 0.0171], ["F", "8g", 0.1276, 0.2169, 0.7372]]}}, "notes_on_the_results": {"notes": ["Through its 4 F, Ag1 shares corners with 4 Ag (Ag–F–Ag 115°), 4 Ba and 4 Cu. Through its 8 F, Ag2 shares edges with 4 Ba and 2 Cu, and corners with 4 Ag and 4 Cu. Through its 8 F, Ba shares edges with 4 Ag and 4 Cu, and corners with 4 Ag. Through its 8 F, Cu shares edges with 2 Ag and 4 Ba, and corners with 8 Ag.", "The magnetic order is undecided, since the lowest states are too close to rank with confidence.", "It has no gap, as the valence and conduction bands overlap, by at least 0.21 eV."]}, "run_times": {"relaxation_and_ground_state": ["The learned potential PET-MAD, first guess at the structure, which DFT may not use (12 atoms): 11 s on 4 vCPUs (Intel Xeon).", "r²SCAN single point, 7 runs (12 atoms): from 6 s (5×5×5 k-mesh, light settings) to 22 s (128 k-points, spin-polarised, light settings) on 4 vCPUs (AMD EPYC), summing to 85 s.", "r²SCAN single point, 6 runs (spin-polarised): from 16 s (24 atoms, 64 k-points, light settings) to 45 s (24 atoms, 288 k-points) on 16 vCPUs (AMD EPYC), summing to 2.4 min.", "r²SCAN relaxation (12 atoms, 245 k-points, spin-polarised, 7 steps): 31 s on 16 vCPUs (AMD EPYC).", "r²SCAN single point with band energies, 4 runs (12 atoms, 576 k-points, spin-polarised): from 20 s (bands at 5 k-points) to 1.7 min (bands at 623 k-points) on 16 vCPUs (AMD EPYC), summing to 3.2 min.", "Together these used 1.8 vCPU-hours."]}}